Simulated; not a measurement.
{"formula": "K2MnVF6", "space_group": "Fm-3m", "property": "band gap", "method": {"name": "HSE06, without phonons or spin–orbit coupling", "program": "dft", "known_error": "In our tests on 44 magnetic insulators of 3d metals, HSE06 missed the measured gap, mostly an edge of absorption, by 0.7 eV on average, and was usually too wide."}, "notes": ["The least direct gap is taken within one spin.", "Excitations within a partly filled d shell can absorb light far below this gap.", "The remaining notes are on the crystal's structure and ground state.", "r²SCAN+U can choose the wrong magnetic order, or give one to a crystal that really has none."], "structure": {"cell": {"a": 8.321}, "sites": [["K", "8c", 0.25, 0.25, 0.25], ["Mn", "4a", 0, 0, 0], ["V", "4b", 0.5, 0.5, 0.5], ["F", "24e", 0.2516, 0, 0]], "relaxed_in": "r²SCAN+U (U = 1.7 eV on Mn and 1 eV on V)", "starting_structure": "a calculated one from the Alexandria database"}, "values": {"band_gap_eV": 3.22, "gap_type": "between opposite spins", "valence_top_at": "X", "conduction_bottom_at": "Γ", "least_direct_gap_eV": 3.49, "least_direct_gap_at": "Γ", "sizes_of_the_largest_moments_within_atomic_spheres_μB": {"Mn": 4.25, "V": 2.25}}, "ground_state": {"method": "r²SCAN+U", "program": "dft", "energy_above_hull_meV_per_atom": 3, "band_gap_eV": 2.3, "magnetic_order": "ferrimagnetic"}, "notes_on_the_results": {"notes": ["The valence top is in the minority spin, and the conduction bottom in the other."]}, "run_times": {"this_property": ["HSE06 single point (10 atoms, 4×4×4 k-mesh, spin-polarised): 27 s on 16 vCPUs (Intel Xeon)."]}}